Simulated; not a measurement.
{"molecule": "PO(OH)", "what": "The cross section and rate for the ionisation of hydroxooxophosphorus by electrons, with its polarisability, in the gas", "formula": "HO2P", "ligands": {"OH": "hydroxo"}, "about": "Each species is calculated as one molecule in vacuum, in its lowest form found. Molecules are chosen to fill series, and some have never been made.", "series": ["The ions of MO(OH), in the gas", "The ions of P(O)X, in the gas", "The ions of POₙ(OH), in the gas", "The ions of PO(OH)ₙ, in the gas"], "method": {"structure": "The lowest form found of the neutral, a singlet, from starts that the learned potential OrbMol-v2 proposed. It was relaxed in ωB97X-D3(BJ), in PySCF.", "cross_section": "The binary-encounter-Bethe (BEB) model of Kim and Rudd (Phys. Rev. A 50, 3954), a formula with no fitted constant, on the binding and kinetic energies of Hartree–Fock orbitals from PySCF 2.15.1. Those are in def2-TZVP. The level with the largest share (91%) of the orbital that ωB97X-D3(BJ)'s ion lacks is moved to ωB97M-V's vertical ionisation energy, as is any that lies above that, and the others keep Hartree–Fock's energies, which are often too deep. The rates depend strongly on those levels, so they're rougher than the peak. It's the total over all the ions that a collision gives, but leaves out excitation followed by autoionisation. Orbitals of like energies are listed together. Atoms beyond Ne have that basis uncontracted, and SBKJC core potentials, after Huo and Kim (Chem. Phys. Lett. 319, 576). Ionisation from those cores is left out.", "on_G₀W₀'s_levels": "The same sum, on ωB97X-D3(BJ)'s orbitals in that basis, with their binding energies from PySCF's G₀W₀ (density-fitted, by analytic continuation), and with no level moved. Each estimates a band of the photoelectron spectrum, without spin–orbit coupling, though beyond about 20 eV a real band often breaks up into satellites. Levels that DFT puts deeper than 40 eV only keep DFT's energies, and are marked so. A level's make-up is Löwdin's, in the free atoms' orbitals.", "dipole_and_polarisability": "ωB97M-V without its VV10 term, in PySCF, with all electrons in x2c-TZVPPall and diffuse functions. The polarisability is the electronic part alone, from the dipole in small static fields."}, "checks_against_measurements": ["On 13 measured peak cross sections of main-group molecules (etchants, CO2 and halides of Si, Ga, Ge and Sn), BEB on Hartree–Fock's levels is off by a mean of 1.54 Å² (20.6%), and it misses the limits that were set beforehand (20% in values, 50% in their differences, and 85% of those with the right sign). Its mean signed error is -9.8%, and its largest is 3.71 Å². Its differences between related molecules are 38% off, and 10 of the 11 that are clearly not zero have the right sign. On those 13, BEB on G₀W₀'s levels is off by 22.7%, and misses the limits too. On 7 more (alcohols, oxides of nitrogen and C2H2), which are too few to judge, the two are off by 12.5% and 20.6%, or 16.1% and 19.5% with a rough value for SiMe4.", "The rates, and the cross sections away from the peak, aren't checked.", "On 240 measured photoelectron bands up to 20 eV, of 50 small closed-shell molecules with no metal (matched in order), G₀W₀ is off by a mean of 0.24 eV (1.6%) and at most 1.0 eV, which passes the limit of 3% that was set beforehand. On 58 measured first bands of closed shells, many with heavy atoms, G₀W₀ is off by a mean of 0.15 eV (1.3%) and at most 0.5 eV, which passes the limit of 3% that was set beforehand. Radicals' aren't checked.", "On 16 measured polarisabilities (of hydrides, halides, three metallocenes and OsO4), ωB97M-V is off by a mean of 0.31 Å³ (3.6%), which passes the limit of 6% that was set beforehand, as do its trends. It had no case like this one, so this counts as unchecked."], "vertical_ionisation_energy_eV": {"ωB97M-V": 11.2, "PBE0-D3(BJ)": 11.08, "r²SCAN-D4": 10.97, "B2GP-PLYP-D3(BJ)": 11.36, "CCSD(T)": 11.3}, "Hartree–Fock_orbitals_[binding_eV,kinetic_eV,electrons]": [[11.9, 40.3, 2, "moved to the ionisation energy"], [13.6, 53.5, 2], [14.3, 54.8, 2], [16.4, 50.3, 2], [17.0, 53.1, 2], [18.6, 56.8, 2], [22.6, 42.9, 2], [36.2, 72.1, 2], [38.8, 67.1, 2], [560.2, 794.5, 4]], "BEB_cross_section_Å²": {"12 eV": 0.0691, "15 eV": 0.429, "20 eV": 1.45, "30 eV": 3.28, "50 eV": 5.01, "70 eV": 5.58, "100 eV": 5.67, "200 eV": 4.78, "500 eV": 2.94, "1000 eV": 1.82}, "its_peak": {"eV": 89, "Å²": 5.69}, "BEB_rate_coefficient_for_Maxwellian_electrons_m³_per_s": {"kT = 2 eV": {"value": 6.3e-17, "with_the_methods'_highest_and_lowest_ionisation_energies": [5.8e-17, 7e-17]}, "kT = 3 eV": {"value": 6.5e-16, "with_the_methods'_highest_and_lowest_ionisation_energies": [6.2e-16, 6.9e-16]}, "kT = 5 eV": {"value": 5.2e-15, "with_the_methods'_highest_and_lowest_ionisation_energies": [5.1e-15, 5.4e-15]}, "kT = 10 eV": {"value": 3.2e-14, "with_the_methods'_highest_and_lowest_ionisation_energies": [3.1e-14, 3.3e-14]}}, "on_G₀W₀'s_levels": {"G₀W₀_levels_[binding_eV,kinetic_eV,electrons,make-up]": [[11.3, 48.6, 2, "57% O 2p, 21% P 3s"], [12.8, 57.9, 2, "92% O 2p"], [13.0, 54.5, 2, "72% O 2p"], [15.0, 47.3, 2, "75% O 2p, 23% P 3p"], [15.4, 50.3, 2, "72% O 2p"], [16.8, 57.8, 2, "68% O 2p"], [20.9, 43.1, 2, "58% O 2p"], [30.9, 72.6, 2, "73% O 2s"], [33.5, 66.6, 2, "68% O 2s"], [523.6, 793.8, 4, "100% O 1s", "DFT's"]], "BEB_cross_section_Å²": {"12 eV": 0.053, "15 eV": 0.504, "20 eV": 1.77, "30 eV": 3.78, "50 eV": 5.66, "70 eV": 6.25, "100 eV": 6.3, "200 eV": 5.28, "500 eV": 3.23, "1000 eV": 1.99}, "its_peak": {"eV": 86, "Å²": 6.34}, "BEB_rate_coefficient_for_Maxwellian_electrons_m³_per_s": {"kT = 2 eV": 7.2e-17, "kT = 3 eV": 7.7e-16, "kT = 5 eV": 6.1e-15, "kT = 10 eV": 3.7e-14}, "agreement": "Its first level, at 11.29 eV, is 1% above ωB97M-V's vertical ionisation energy. Its peak is 11% above that on Hartree–Fock's levels, and its rate at kT = 3 eV is 19% above theirs."}, "in_ωB97M-V": {"dipole_moment_D": 1.71, "mean_polarisability_Å³": 4.56}, "atoms_in_ωB97X-D3(BJ)_Å": "P 0.000 0.000 0.000; O 1.465 0.061 -0.027; O -0.578 -0.212 -1.486; H 0.114 -0.267 -2.164", "run_times": ["ωB97X-D3(BJ) relaxations of a neutral species, with its vibrations, and its single points in four functionals and with spin–orbit coupling, and its ions at that structure, its Hartree–Fock orbitals and its dipole in small fields, in PySCF (4 atoms): 107 s on 4 vCPUs (AMD EPYC).", "a repeat of a neutral's Hartree–Fock orbitals, in PySCF (4 atoms): 7 s on 16 vCPUs (AMD EPYC).", "ωB97X-D3(BJ) single points of a neutral and its cation, with the neutral's Hartree–Fock orbitals and G0W0 levels, in PySCF (4 atoms): 15 s on 4 vCPUs (AMD EPYC)."]}